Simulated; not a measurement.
{"formula": "HfNbO4", "space_group": "I4_1md", "property": "refractive index and optical absorption", "method": {"name": "r²SCAN by independent particles, moved to HSE06's gap, without excitons, local fields, phonons or spin–orbit coupling", "program": "dft", "known_error": "We have no test on magnets, and in our tests on 54 other crystals with direct gaps over 1.2 eV, it missed the refractive index measured below the gap by 3% on average."}, "notes": ["The onsets share the error of HSE06's gap. In our one test on a magnet of a 4d or 5d metal HSE06's gap was about 2 eV wider than the measured one, and in 44 magnetic insulators of 3d metals it missed by 0.7 eV on average.", "The remaining notes are on the crystal's structure and ground state.", "r²SCAN can choose the wrong magnetic order, or give one to a crystal that really has none."], "caution": "Some of these results are doubtful; see the notes after them.", "values": {"refractive_index_at_long_wavelengths": 2.25, "electronic_permittivity": 5.04, "refractive_index_at_589_nm": 2.28, "refractive_index_at_589_nm_by_polarisation": {"across c": 2.21, "along c": 2.43}, "birefringence_at_long_wavelengths": 0.124, "birefringence_at_589_nm": 0.345, "abbe_number": null, "onset_of_direct_absorption_at_1_per_μm_eV": 1.71, "onset_above_band_gap_eV": 0.19, "onset_of_direct_absorption_at_10_per_μm_eV": 3.01, "direct_absorption_at_589_nm_per_μm": 2.3, "efficiency_of_an_ideal_solar_cell_0.5_μm_thick_by_direct_absorption_percent": 24.6}, "structure": {"cell": {"a": 6.786, "c": 6.414}, "sites": [["Hf", "4a", 0, 0, 0], ["Nb", "4a", 0, 0, 0.5034], ["O", "8b", 0, 0.2944, 0.4991], ["O", "8b", 0, 0.3047, 0.0039]], "relaxed_in": "r²SCAN", "starting_structure": "a calculated one from the Alexandria database"}, "ground_state": {"method": "r²SCAN", "program": "dft", "energy_above_hull_meV_per_atom": 87, "magnetic_order": "antiferromagnetic"}, "notes_on_the_results": {"notes": ["Every transition is moved up by 1.22 eV, which makes the least direct gap 1.53 eV, as in HSE06. That is also its band gap, to within 0.02 eV.", "The transition across r²SCAN's least direct gap is forbidden or nearly so: its Kane energy 2|p|²/m is under 0.01 eV. No transition at that point up to 3.0 eV higher has a mean Kane energy of 1 eV.", "Some polarisation reaches 1 per μm at 1.55 eV, and at 1.77 eV all of them do, a spread of 0.21 eV. By axis, it is first reached at 1.59 eV across c and 1.71 eV along c. In between, the strongest absorption falls back to 1.2 per μm, at 1.70 eV.", "Up to 9 eV, the mean ε₂, smoothed, has peaks of 0.66 at 1.9 eV, 4.0 at 3.1 eV, 0.95 at 4.5 eV and 5.6 at 6.9 eV.", "Light of 589 nm lies above the direct gap, so the index there is the real part of a complex one, which we haven't tested and which can change fast with the wavelength. The mean index rises by 0.0105 from 656 to 486 nm, for an Abbe number of 122.7, which doesn't count, since the crystal absorbs at or near those wavelengths.", "Sunlight (AM1.5G) offers 28.4 mA/cm² above the band gap of 1.52 eV, of which a film 500 nm thick on a mirror, with no reflection at its front, absorbs 22.0. With only the radiative loss of a perfect absorber with that gap, a film's efficiency would be 24.6%. That is as uncertain as the absorption near the edge.", "The shift exceeds the gap that it corrects, so the strength of the absorption near the edge is uncertain. Where that absorption is strong, the index is uncertain too, even at long wavelengths. In a magnet one shift for all transitions is crude, and those within an ion's own shell, which colour many such crystals, are missing. Its magnetic order, with its orbitals, has less symmetry than the given structure, and so adds to any difference between polarisations. Domains, or warmth, would average that part out.", "The order of its spins splits polarisations that the given structure makes alike, so the spread of the onsets is unsure, and the birefringence may owe something to that order.", "HSE06 can hold up moments and open a false gap in a compound of a 4d or 5d metal that is really a metal, as many ruthenates and molybdates are.", "The remaining notes are on the crystal's structure and ground state.", "Against the structure on which the magnetic orders were first compared, the lowest one's relaxation strains the crystal by up to 1.0% and shifts atoms by up to 0.07 Å.", "Without a U, the gap in r²SCAN of a compound with moments on an open d shell can be several times too narrow."]}, "run_times": {"this_property": ["HSE06 single point with band energies (24 atoms, 30 k-points, bands at 6 k-points, spin-polarised): 2.3 min on 16 vCPUs (AMD EPYC).", "r²SCAN single point with independent-particle optics, 2 runs (24 atoms, 128 k-points, spin-polarised): 2.8 min (1 k-point for the optics, 68 empty bands) and 77 min (107 empty bands) on 16 vCPUs (AMD EPYC).", "Together these used 22 vCPU-hours."]}}